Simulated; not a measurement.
{"formula": "NaBeVO4", "space_group": "I-4", "property": "Bader charges", "method": {"name": "r²SCAN, with Bader's analysis of the density", "program": "our DFT code", "known_error": "In our tests on over 100 crystals, our DFT code's and VASP's mean charges of an element differed by 0.01 e in the median, and by about 0.3 e at most, in perchlorates, where our DFT code's match a calculation with all the electrons."}, "notes": ["A Bader charge is not an oxidation state: in a salt it's usually smaller, and in an alloy it also counts how the atoms share the space.", "Our own script averages the atoms' charges, and gives any maximum of the density on a bond between two like atoms of a non-metal or metalloid to those atoms.", "The remaining notes are on the crystal's structure and ground state.", "In a chromate or an alkali metal's vanadate, the gap in r²SCAN can be too wide, as four were by 15 to 23% in our tests."], "values": {"mean_charges_e": {"Na": 0.9, "Be": 1.76, "V": 2.3, "O": -1.24}, "mean_basin_volumes_Å3": {"Na": 9.2, "Be": 1.4, "V": 7.5, "O": 17.6}}, "structure": {"cell": {"a": 4.905, "c": 7.45}, "sites": [["Na", "2a", 0, 0, 0], ["Be", "2c", 0, 0.5, 0.25], ["V", "2b", 0, 0, 0.5], ["O", "8g", 0.1291, 0.2585, 0.3719]], "relaxed_in": "r²SCAN", "starting_structure": "a calculated one from the Alexandria database"}, "ground_state": {"method": "r²SCAN", "program": "our DFT code", "energy_above_hull_meV_per_atom": 15, "magnetic_order": "none"}, "run_times": {"this_property": ["Our DFT code, r²SCAN single point with Bader charges (7 atoms, 432 k-points): 17 s on 4 vCPUs (Intel Xeon)."]}}